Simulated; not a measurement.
{"formula": "Sr6MgGa2", "space_group": "Immm", "property": "Bader charges", "method": {"name": "r²SCAN, with Bader's analysis of the density", "program": "our DFT code", "known_error": "In our tests on over 100 crystals, our DFT code's and VASP's mean charges of an element differed by 0.01 e in the median, and by about 0.3 e at most, in perchlorates, where our DFT code's match a calculation with all the electrons."}, "notes": ["Sites are numbered by element in the order of the structure's list, and are given only where an element's atoms differ by 0.05 e or more.", "A Bader charge is not an oxidation state: in a salt it's usually smaller, and in an alloy it also counts how the atoms share the space.", "Our own script averages the atoms' charges, and gives any maximum of the density on a bond between two like atoms of a non-metal or metalloid to those atoms."], "caution": "Some of these results are doubtful; see the notes after them.", "structure": {"cell": {"a": 10.952, "b": 10.937, "c": 12.072}, "sites": [["Sr", "8l", 0, 0.1947, 0.2479], ["Sr", "8m", 0.326, 0, 0.3364], ["Sr", "8n", 0.2833, 0.1817, 0], ["Mg", "2a", 0, 0, 0], ["Mg", "2c", 0.5, 0.5, 0], ["Ga", "4g", 0, 0.304, 0], ["Ga", "4j", 0.5, 0, 0.108]], "relaxed_in": "r²SCAN", "starting_structure": "a calculated one from the Alexandria database"}, "values": {"mean_charges_e": null}, "ground_state": {"method": "r²SCAN", "program": "our DFT code", "energy_above_hull_meV_per_atom": 27, "magnetic_order": "ferrimagnetic"}, "notes_on_the_results": {"notes": ["A run for this analysis departs from the ground state's: a moment differs by 1.79 μB. So one of the two isn't converged, or they are in different states. For that reason its figures, which follow, don't count as the crystal's values.", "Bader charges, in e, as each element's mean: Sr +1.04, Mg −1.67 and Ga −2.29.", "Where an element's atoms differ, their charges by site are: Sr1 +0.89, Sr2 +1.07, Sr3 +1.17, Mg1 −0.86, Mg2 −2.48, Ga1 −2.57 and Ga2 −2.00.", "The atoms' regions have mean volumes, in Å³, of: Sr 30.3, Mg 67.6 and Ga 55.9.", "The remaining notes are on the crystal's structure and ground state.", "DFT often gives a metal weak moments that the real one lacks, so this one's may not be real."]}, "run_times": {"this_property": ["Our DFT code, r²SCAN single point with Bader charges (18 atoms, 5×5×5 k-mesh, spin-polarised): 16 min on 16 vCPUs (AMD EPYC)."]}}